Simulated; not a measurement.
{"material": "amorphous SiO₂/largely crystalline HfO₂ with an oxide layer of 75% Nb and 25% Ac", "family": "dipole layers between amorphous silica and largely crystalline hafnia", "design": {"dopant": "Ac", "codopant": "Nb", "share": 75}, "added_cations_1e14_per_cm2": {"Ac": 1.81, "Nb": 5.44}, "method": "Learned potentials made this structure. NEP89 quenched the two films, and PET-MAD relaxed them, and then, with every mass set to 25 u, melted the middle of the stack at 5000 K, held it at 3200 K for 4.5 ps, cooled it to 1400 K in 9 ps and then to 100 K, and relaxed it. r²SCAN at 500 eV (PAW, Γ point, dipole correction) then relaxed it for up to 12 steps, towards 0.12 eV/Å. Atoms tagged 0 stayed where the potentials put them, and those tagged 2 moved as one body. The undoped stacks' and crystalline oxides' values were calculated beforehand in the DFT code, with the same PAW files. A threshold shift is the vacuum step of a blank, which is the same stack with a layer of HfO₂, less this stack's.", "check_against_measurements": "This method missed its check: for six elements, differences between mean shifts were 0.32 V off, where 0.25 was allowed and predicting no change gives 0.44. That supports a large change's direction, and not its size. The other quantities are unchecked. No measured shift was compared for Ac. No measured shift was compared for Nb.", "limits": "There is no silicon channel, gate metal or fixed charge, and the layer was put at the interface by hand. The potentials have no explicit long-range electrostatics. PET-MAD's energies favour large dipoles more than r²SCAN's do, so it probably exaggerates differences between layers. The slab's free faces can set its gap. The melt's height is fixed by an assumed volume for each oxide, which the added thickness mostly repeats.", "note": "This is one small glass. Its step scatters from glass to glass by 0.6 to 1.2 V, depending on the layer, so only the mean of many is a prediction. A state's shares are as the DFT code divides it among the atoms, and another division would give other shares.", "zero_of_the_shifts": "The blank only adds HfO₂ to HfO₂, which should shift nothing, yet its vacuum step lies 0.26 ± 0.05 V from that of the stack with no layer, for an unknown cause. So the zero of these shifts is unsure by about that much, and those from the blank were mostly more negative than the measured ones. This layer's mean shift is negative from the blank and positive from the stack with no layer, so the calculation doesn't show which way it moves a threshold.", "threshold_shift_of_all_cells_V": {"mean": -0.181, "standard_error": 0.074, "cells": 128, "mean_from_the_stack_with_no_layer": 0.084}, "r2SCAN": {"vacuum_step_hafnia_less_silica_eV": -1.112, "slab_gap_eV": 3.28, "highest_filled_state_shares": {"O": 0.96, "Si": 0.0, "Hf": 0.04, "Nb": 0.0, "Ac": 0.0}, "lowest_empty_state_shares": {"O": 0.31, "Si": 0.01, "Hf": 0.02, "Nb": 0.66, "Ac": 0.0}, "threshold_shift_V": -0.447, "largest_force_left_eV_per_angstrom": 0.065, "dopants": {"Ac": {"effective_coordination_number": 7.65, "oxygen_bond_angstrom": 2.611, "share_of_its_oxygens_on_Si": 0.31, "share_of_its_oxygens_on_Hf": 0.56}, "Nb": {"effective_coordination_number": 4.85, "oxygen_bond_angstrom": 1.928, "share_of_its_oxygens_on_Si": 0.44, "share_of_its_oxygens_on_Hf": 0.33}}, "Si_O_Si_bridges": 40, "oxygens_on_one_Si": 16, "O_O_bonds": 0}, "structure_from_the_learned_potentials": {"cell_angstrom": [10.5, 10.5, 30.0], "elements": "O O Si O O O O Si Si O O Si O O O Si O O Si Si Si O O Si O O O Si O O Si Si O O O O O Si Si O O O Si Si O O Si O O Si O O O O O O O O O Si O Si Si O O O O Si Si O O Si O Hf O Hf O Hf Hf O O Hf Hf O O O O Hf O O O O O O O Hf O Hf O Hf O Hf O O Hf O O Hf O O O Hf O Hf O O O O O Hf O O O Hf O O O O Hf Hf O Hf Hf Hf O O O Hf O O O O O Hf O Nb O O O Ac Nb O O O O Nb Nb O O O O O Ac Nb O O Nb O O O", "tags": "01110100010100111001001000001100110001001010111011101010000110101111011111221112112122221122211211111212211122222222111112111212122112122221122211111111111111111111111111", "positions_angstrom": [[2.293, 9.936, 7.346], [8.137, 0.7, 9.824], [3.175, 9.799, 16.001], [2.58, 5.839, 10.683], [10.026, 10.475, 7.551], [1.257, 8.01, 11.718], [7.614, 9.796, 6.242], [3.198, 8.731, 6.752], [0.568, 2.601, 8.819], [1.38, 2.48, 12.126], [9.346, 1.275, 5.454], [0.349, 1.377, 12.676], [1.461, 1.271, 8.827], [9.196, 4.045, 5.586], [3.798, 2.044, 13.196], [6.797, 6.275, 9.856], [9.191, 8.957, 11.516], [6.15, 9.936, 8.398], [1.002, 10.329, 8.245], [7.494, 4.497, 11.256], [3.392, 6.002, 7.628], [3.493, 7.612, 7.904], [7.396, 9.761, 13.699], [0.441, 7.893, 5.951], [5.853, 1.203, 6.436], [0.282, 7.858, 7.593], [1.754, 5.787, 7.694], [6.083, 5.442, 6.893], [8.183, 5.396, 10.082], [6.197, 10.292, 11.026], [0.398, 6.431, 8.403], [9.341, 2.633, 6.375], [6.038, 5.314, 11.062], [3.55, 3.47, 11.029], [2.081, 8.043, 5.679], [0.166, 2.857, 7.277], [4.703, 9.292, 6.27], [2.906, 4.43, 9.9], [6.062, 10.117, 6.781], [10.09, 9.16, 5.37], [3.699, 8.23, 15.974], [6.029, 2.026, 8.897], [1.309, 5.209, 13.913], [9.2, 10.286, 6.146], [0.685, 9.491, 9.636], [1.526, 3.774, 9.389], [7.361, 10.361, 15.25], [9.614, 5.577, 7.807], [7.444, 2.927, 10.95], [2.848, 3.104, 12.446], [9.809, 2.665, 9.793], [6.267, 6.156, 8.336], [1.755, 9.91, 15.188], [4.55, 5.86, 6.426], [0.605, 5.627, 12.497], [10.116, 6.56, 5.439], [7.469, 5.895, 6.12], [5.995, 3.833, 6.897], [8.076, 2.392, 7.354], [6.521, 0.521, 9.562], [0.771, 10.447, 12.119], [9.087, 5.544, 6.231], [8.693, 1.954, 10.662], [3.85, 4.76, 8.597], [6.754, 7.341, 12.927], [4.223, 0.314, 15.326], [6.918, 7.79, 10.362], [1.2, 6.47, 11.258], [6.465, 2.39, 7.379], [2.803, 10.056, 17.543], [0.22, 6.504, 9.97], [0.319, 9.219, 11.185], [6.385, 4.792, 20.946], [6.426, 3.618, 19.08], [4.652, 0.633, 22.621], [8.144, 1.895, 24.2], [4.182, 7.208, 18.463], [1.242, 5.889, 20.434], [7.998, 6.393, 20.56], [6.39, 3.046, 24.628], [5.272, 1.996, 19.229], [0.81, 5.456, 16.665], [9.89, 4.48, 23.097], [4.717, 4.689, 18.929], [4.651, 5.883, 22.615], [9.897, 0.604, 24.574], [1.14, 0.638, 22.616], [4.646, 7.142, 24.197], [9.823, 6.766, 16.887], [9.821, 10.091, 21.073], [9.9, 8.296, 24.626], [8.147, 8.611, 22.813], [4.649, 8.61, 22.808], [6.428, 10.354, 21.064], [2.879, 4.705, 20.948], [4.645, 1.895, 24.2], [2.793, 1.646, 20.192], [4.562, 6.025, 20.408], [1.04, 4.577, 18.768], [7.974, 5.75, 17.186], [9.598, 4.167, 17.137], [1.142, 1.896, 24.198], [6.944, 3.939, 17.185], [1.141, 3.362, 22.807], [1.143, 7.146, 24.193], [2.957, 9.797, 20.936], [10.023, 4.593, 20.939], [9.752, 3.568, 19.193], [6.4, 0.605, 24.571], [4.644, 3.357, 22.805], [2.893, 5.853, 24.559], [9.897, 9.732, 23.1], [8.14, 5.888, 22.616], [2.892, 4.476, 23.094], [8.141, 3.361, 22.809], [1.135, 5.886, 22.613], [6.646, 1.345, 15.092], [9.973, 7.156, 20.291], [6.743, 9.424, 16.4], [2.911, 8.669, 19.12], [2.825, 7.191, 20.593], [2.894, 8.293, 24.625], [0.01, 1.808, 19.645], [4.598, 0.583, 20.47], [1.337, 7.112, 18.344], [6.395, 5.853, 24.573], [2.929, 5.285, 16.894], [6.394, 8.295, 24.63], [6.48, 8.653, 18.29], [6.4, 9.728, 23.102], [8.152, 0.638, 22.618], [1.144, 0.475, 20.537], [8.198, 0.563, 20.429], [6.393, 4.48, 23.099], [8.145, 5.004, 19.139], [9.892, 3.047, 24.626], [2.894, 0.604, 24.567], [8.146, 7.143, 24.201], [2.893, 3.044, 24.625], [1.586, 6.381, 14.974], [0.867, 1.703, 16.959], [1.146, 8.612, 22.803], [9.89, 5.854, 24.569], [2.897, 9.728, 23.1], [8.034, 4.693, 12.752], [4.876, 2.105, 14.765], [4.984, 6.054, 14.851], [9.317, 1.673, 12.145], [0.205, 1.493, 14.265], [3.004, 3.011, 18.285], [7.32, 8.903, 11.935], [8.837, 0.494, 15.617], [0.963, 9.36, 19.337], [8.015, 2.449, 19.735], [5.987, 3.702, 14.064], [10.159, 8.099, 18.436], [0.303, 0.358, 15.959], [10.209, 9.422, 17.122], [2.641, 4.375, 13.439], [6.271, 7.332, 20.225], [7.912, 9.908, 18.891], [7.778, 5.625, 15.126], [8.626, 3.099, 14.916], [4.259, 6.564, 16.588], [4.115, 2.928, 16.121], [4.836, 9.606, 19.108], [6.485, 5.607, 13.825], [0.327, 4.311, 14.876], [8.216, 7.438, 18.557], [6.195, 6.779, 17.125]]}, "structure_after_r2SCAN": {"cell_angstrom": [10.5, 10.5, 30.0], "elements": "O O Si O O O O Si Si O O Si O O O Si O O Si Si Si O O Si O O O Si O O Si Si O O O O O Si Si O O O Si Si O O Si O O Si O O O O O O O O O Si O Si Si O O O O Si Si O O Si O Hf O Hf O Hf Hf O O Hf Hf O O O O Hf O O O O O O O Hf O Hf O Hf O Hf O O Hf O O Hf O O O Hf O Hf O O O O O Hf O O O Hf O O O O Hf Hf O Hf Hf Hf O O O Hf O O O O O Hf O Nb O O O Ac Nb O O O O Nb Nb O O O O O Ac Nb O O Nb O O O", "tags": "01110100010100111001001000001100110001001010111011101010000110101111011111221112112122221122211211111212211122222222111112111212122112122221122211111111111111111111111111", "positions_angstrom": [[2.293, 9.936, 7.346], [8.114, 0.693, 9.86], [3.288, 9.925, 15.737], [2.588, 5.885, 10.622], [10.026, 10.475, 7.551], [1.322, 8.052, 11.694], [7.614, 9.796, 6.242], [3.198, 8.731, 6.752], [0.568, 2.601, 8.819], [1.446, 2.563, 11.984], [9.346, 1.275, 5.454], [0.425, 1.473, 12.585], [1.461, 1.271, 8.827], [9.196, 4.045, 5.586], [3.852, 2.109, 13.12], [6.865, 6.324, 9.831], [9.271, 8.997, 11.498], [6.15, 9.936, 8.398], [1.002, 10.329, 8.245], [7.56, 4.534, 11.23], [3.392, 6.002, 7.628], [3.493, 7.612, 7.904], [7.52, 9.918, 13.576], [0.441, 7.893, 5.951], [5.853, 1.203, 6.436], [0.282, 7.858, 7.593], [1.754, 5.787, 7.694], [6.083, 5.442, 6.893], [8.209, 5.379, 9.999], [6.132, 10.314, 11.007], [0.398, 6.431, 8.403], [9.341, 2.633, 6.375], [6.128, 5.414, 11.103], [3.621, 3.533, 10.976], [2.081, 8.043, 5.679], [0.166, 2.857, 7.277], [4.703, 9.292, 6.27], [2.896, 4.453, 9.88], [6.062, 10.117, 6.781], [10.09, 9.16, 5.37], [3.834, 8.37, 15.722], [6.029, 2.026, 8.897], [1.401, 5.316, 13.835], [9.2, 10.286, 6.146], [0.718, 9.487, 9.621], [1.517, 3.785, 9.382], [7.531, 10.56, 15.101], [9.614, 5.577, 7.807], [7.447, 2.96, 10.95], [2.903, 3.166, 12.384], [9.781, 2.668, 9.748], [6.267, 6.156, 8.336], [1.885, 10.085, 14.91], [4.55, 5.86, 6.426], [0.633, 5.652, 12.435], [10.116, 6.56, 5.439], [7.469, 5.895, 6.12], [5.995, 3.833, 6.897], [8.076, 2.392, 7.354], [6.496, 0.525, 9.564], [0.848, 10.524, 12.067], [9.087, 5.544, 6.231], [8.684, 1.974, 10.656], [3.85, 4.76, 8.597], [6.789, 7.499, 12.833], [4.392, 0.433, 15.157], [7.051, 7.848, 10.268], [1.222, 6.521, 11.221], [6.465, 2.39, 7.379], [2.83, 10.195, 17.258], [0.209, 6.538, 9.962], [0.377, 9.265, 11.183], [6.461, 5.172, 20.784], [6.519, 3.985, 18.921], [4.742, 1.047, 22.462], [8.234, 2.309, 24.041], [4.329, 7.63, 18.298], [1.352, 6.257, 20.27], [8.116, 6.762, 20.394], [6.48, 3.46, 24.47], [5.332, 2.409, 19.12], [0.898, 5.747, 16.534], [9.98, 4.894, 22.939], [4.849, 5.127, 18.683], [4.741, 6.297, 22.456], [9.987, 1.018, 24.415], [1.231, 1.052, 22.458], [4.736, 7.556, 24.038], [9.931, 7.072, 16.741], [9.895, 10.456, 20.914], [9.99, 8.71, 24.468], [8.237, 9.025, 22.655], [4.739, 9.024, 22.65], [6.516, 10.722, 20.911], [2.994, 5.077, 20.776], [4.735, 2.309, 24.041], [2.869, 1.977, 20.04], [4.672, 6.398, 20.233], [1.126, 4.922, 18.645], [8.094, 6.076, 17.014], [9.695, 4.484, 17.037], [1.232, 2.31, 24.04], [7.081, 4.226, 17.034], [1.231, 3.776, 22.648], [1.233, 7.56, 24.035], [3.049, 10.16, 20.788], [10.091, 4.987, 20.792], [9.831, 3.926, 19.069], [6.491, 1.019, 24.413], [4.734, 3.771, 22.646], [2.984, 6.267, 24.4], [9.987, 10.146, 22.942], [8.23, 6.302, 22.458], [2.983, 4.89, 22.936], [8.232, 3.775, 22.65], [1.226, 6.3, 22.455], [6.785, 1.529, 14.96], [10.079, 7.527, 20.163], [6.902, 9.644, 16.257], [3.01, 9.044, 18.963], [2.938, 7.551, 20.418], [2.984, 8.707, 24.466], [0.095, 2.165, 19.489], [4.686, 0.958, 20.318], [1.433, 7.434, 18.228], [6.485, 6.267, 24.414], [3.001, 5.579, 16.784], [6.484, 8.709, 24.472], [6.552, 8.977, 18.155], [6.49, 10.142, 22.944], [8.242, 1.052, 22.459], [1.22, 0.828, 20.378], [8.28, 0.928, 20.26], [6.483, 4.894, 22.94], [8.227, 5.369, 18.981], [9.982, 3.461, 24.468], [2.984, 1.018, 24.408], [8.236, 7.557, 24.042], [2.983, 3.458, 24.466], [1.66, 6.572, 14.796], [1.02, 1.929, 16.809], [1.236, 9.026, 22.644], [9.981, 6.268, 24.41], [2.987, 10.142, 22.941], [8.156, 4.777, 12.691], [4.992, 2.239, 14.648], [5.114, 6.168, 14.804], [9.372, 1.713, 12.103], [0.377, 1.71, 14.16], [3.077, 3.358, 18.147], [7.385, 9.0, 11.858], [9.007, 0.696, 15.431], [1.061, 9.716, 19.183], [8.098, 2.818, 19.592], [6.033, 3.851, 13.907], [10.263, 8.419, 18.294], [0.502, 0.567, 15.806], [10.295, 9.697, 16.968], [2.712, 4.455, 13.356], [6.378, 7.709, 20.065], [7.951, 10.282, 18.736], [7.868, 5.835, 14.975], [8.723, 3.291, 14.899], [4.407, 6.78, 16.504], [4.258, 3.072, 16.012], [4.903, 10.029, 18.917], [6.549, 5.732, 13.697], [0.472, 4.458, 14.861], [8.328, 7.8, 18.402], [6.326, 7.07, 17.001]]}, "run_times": ["melt and quench of 2 cells with the learned potential PET-MAD, 64 runs (170 atoms): 3,037 to 6,193 s each on 4 vCPUs (AMD EPYC, Intel Xeon).", "r²SCAN relaxation, 128 runs (170 atoms): 350 to 2,711 s each on 16 vCPUs (AMD EPYC, Intel Xeon).", "HSE06 single point, 4 runs (170 atoms): 1,071 to 3,193 s each on 16 vCPUs (AMD EPYC, Intel Xeon)."]}